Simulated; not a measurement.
{"formula": "TaMo7", "space_group": "Pmmm", "property": "plasma frequency and Fermi velocity", "method": {"name": "r²SCAN", "program": "The DFT code and BoltzTraP2 26.3.1", "known_error": "In our tests on 28 metals, its plasma frequencies missed the measured ones by 13% in the median and were mostly too high, most of all in the magnets Fe and FeSn, at 1.7 and 2.6 times the measured."}, "notes": ["BoltzTraP2 interpolated the bands from 4960 irreducible k-points. The sums over the Fermi surface are at 300 K, without spin–orbit coupling. The plasma frequency is Drude's, unscreened. All electrons are taken to have one mean free path λ, which isn't calculated. Correlations that make electrons heavier are left out."], "values": {"plasma_frequency_eV": 7.52, "rms_fermi_velocity_1e5_m_per_s": 8.36, "resistivity_times_mean_free_path_1e-16_ohm_m2": 7.67, "lowest_plasma_frequency_eV": 7.32, "highest_plasma_frequency_eV": 7.64, "resistivity_times_mean_free_path_along_best_axis_1e-16_ohm_m2": 7.43, "resistivity_times_mean_free_path_along_worst_axis_1e-16_ohm_m2": 8.03}, "structure": {"cell": {"a": 3.17, "b": 4.48, "c": 8.96}, "sites": [["Ta", "1a", 0, 0, 0], ["Mo", "1c", 0, 0, 0.5], ["Mo", "1f", 0.5, 0.5, 0], ["Mo", "1h", 0.5, 0.5, 0.5], ["Mo", "2r", 0, 0.5, 0.2514], ["Mo", "2s", 0.5, 0, 0.2552]], "relaxed_in": "r²SCAN", "starting_structure": "a calculated one from the Alexandria database"}, "ground_state": {"method": "r²SCAN", "program": "dft", "energy_above_hull_meV_per_atom": 5, "magnetic_order": "none"}, "notes_on_the_results": {"notes": ["The plasma frequency is 7.64 eV along a, 7.59 along b and 7.32 along c, with a root mean square of 7.52. On their own k-mesh, these sums have 0.49 states per eV and atom at the Fermi level.", "The resistivity times λ is 7.43 × 10⁻¹⁶ Ω m² along a, 7.58 along b and 8.03 along c, with a harmonic mean of 7.67."]}, "run_times": {"this_property": ["r²SCAN single point with band energies (8 atoms, 324 k-points, bands at 115 k-points): 26 s on 4 vCPUs (Intel Xeon).", "r²SCAN single point with band energies, 12 runs (8 atoms, 324 k-points): from 8 s (bands at 276 k-points) to 62 s (bands at 1,240 k-points) on 16 vCPUs (Intel Xeon), summing to 4.0 min.", "BoltzTraP2, band interpolation and Boltzmann transport, 4 runs (8 atoms): from 14 s (14 bands, 115 irreducible k-points) to 31 s (15 bands, 1,815 irreducible k-points) on 4 vCPUs (AMD EPYC), summing to 81 s.", "BoltzTraP2, band interpolation and Boltzmann transport (8 atoms, 15 bands, 4,960 irreducible k-points): 97 s on 32 vCPUs (Intel Xeon).", "Together these used 2.0 vCPU-hours."]}}